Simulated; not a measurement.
{"material": "amorphous Al₃₆La₂₄Si₂₃Hf₁₇ oxide", "family": "amorphous high-κ oxides", "design": {"base": "Al", "second": "La", "second_percent": 24, "third": "Si", "third_percent": 23, "fourth": "Hf", "fourth_percent": 17, "nitrogen": 0}, "nominal_atomic_percent": {"Al": 13.33, "Hf": 6.3, "La": 8.89, "O": 62.96, "Si": 8.52}, "method": "One cell of this glass, which learned potentials quenched from the melt and DFT then relaxed. One cell's values scatter about the glass's. Springs kept the hot anions from pairing. So fast a quench leaves more disorder than a real glass has, and the composition may really crystallise or unmix. VASP then calculated the cells in r²SCAN+rVV10 at one k-point, without spin. A cell counts as relaxed if no force is over 0.15 eV/Å. A learned potential proposes how the ions follow a strain or a field, and directions in which it slides are pinned. That can leave one cell's modulus a fifth too high. The moduli are Voigt's averages, an upper bound. Neighbours are counted within 1.32 times the cation's usual distance to its three nearest anions, and their means are over the cations. The mean bond length averages each kind of bond's median. The formation energy is from the elements' crystals and molecules, whose runs had their own cutoff and k-meshes, with no correction. The electrons' responses are plain r²SCAN's. The spectrum is of independent electrons on a finer mesh, with the empty bands raised by HSE06's shift. Tauc's line is fitted where α is 30,000 to 200,000 per cm, and no gap is given where it ends well below the cells' lowest transitions. The index is at 633 nm, from ε∞ in a finite field, with that spectrum's dispersion.", "check_against_measurements": {"summary": "Against measurements on dense films and bulk glasses of oxides and oxynitrides, this method's mean error, and its root-mean-square error in a change, were: density 1% low and 5% (45 cases); Young's modulus 18% low and 21% (29 cases); index 1% high and 3% (34 cases); dielectric constant κ 3% low and 37% (76 cases); Tauc gap 13% low and 23% (31 cases, and 1 with no value). Over amorphous materials of all sorts, they were 1% high and 2% for 50 bond lengths, and 1% high and 13% for 53 coordination numbers. No formation energy or thermal conductivity was compared.", "properties": {"density": {"bar": "met", "least_change_taken_as_resolved": "12%"}, "Young's modulus": {"bar": "missed, with an error in a change of 21% (23% among films), against a bar of 11% and 64% for predicting no change", "least_change_taken_as_resolved": "26%"}, "refractive index": {"bar": "missed, with an error in a change of 4.1% among films, against a bar of 3.5% and 19% for predicting no change", "least_change_taken_as_resolved": "7%"}, "dielectric constant κ": {"bar": "missed, with an error in a change of 37% (45% among films), against a bar of 15% and 90% for predicting no change", "least_change_taken_as_resolved": "57%"}, "Tauc gap": {"bar": "missed, with an error in a change of 23%, against a bar of 9% and 39% for predicting no change", "least_change_taken_as_resolved": "26%"}, "mean bond length": {"bar": "missed, with an error in a change of 2.7% among films, against a bar of 2% and 22% for predicting no change", "least_change_taken_as_resolved": "4%"}, "mean coordination number": {"bar": "missed, with an error in a change of 13% (15% among films), against a bar of 10% and 69% for predicting no change", "least_change_taken_as_resolved": "17%"}}}, "atoms_in_the_cell": {"Al": 14, "Hf": 6, "La": 8, "O": 63, "Si": 9}, "density_g_per_cm3": 4.786, "youngs_modulus_gpa": 87.561, "mean_coordination": 5.108, "mean_bond_length_angstrom": 2.037, "formation_energy_ev_per_atom": -3.368, "static_dielectric_constant": 11.248, "refractive_index": 1.784, "tauc_gap_ev": 6.252, "bulk_modulus_gpa": 73.754, "shear_modulus_gpa": 33.622, "electronic_dielectric_constant": 3.124, "hse06_gap_between_levels_at_gamma_ev": 5.662, "failures": [], "structure_from_the_learned_potential": {"cubic_cell_side_angstrom": 10.977, "positions_angstrom": {"Al": [[7.985, 6.311, 6.895], [2.787, 1.987, 0.153], [2.124, 7.243, 10.158], [2.835, 10.009, 10.717], [0.458, 0.638, 6.344], [2.518, 5.785, 7.362], [2.336, 0.306, 8.113], [1.091, 3.123, 8.568], [4.323, 10.203, 6.048], [8.248, 3.579, 2.721], [5.095, 7.303, 7.721], [0.211, 0.268, 0.924], [9.114, 3.136, 7.394], [8.698, 1.508, 9.864]], "Hf": [[5.006, 8.377, 0.62], [7.941, 8.345, 9.269], [9.094, 5.056, 9.488], [4.985, 0.183, 9.138], [6.311, 2.776, 10.767], [7.882, 10.698, 6.93]], "La": [[0.936, 2.696, 3.527], [0.121, 8.108, 7.374], [7.32, 6.511, 2.192], [1.344, 9.867, 3.73], [4.491, 7.642, 4.432], [4.593, 3.362, 7.523], [4.41, 3.39, 2.794], [8.107, 10.271, 1.41]], "O": [[10.414, 3.718, 8.427], [2.934, 8.357, 0.347], [4.524, 2.397, 0.474], [10.779, 5.308, 10.456], [5.479, 3.784, 5.479], [10.848, 9.55, 1.359], [8.626, 8.017, 3.327], [9.184, 2.238, 3.374], [7.515, 1.522, 5.362], [6.767, 8.888, 10.873], [1.481, 6.227, 6.021], [2.312, 7.224, 3.751], [5.494, 4.446, 9.684], [9.729, 3.033, 5.774], [5.466, 5.578, 3.519], [0.305, 0.733, 2.563], [5.113, 1.581, 3.907], [2.373, 5.667, 10.858], [7.686, 4.491, 4.082], [0.583, 8.129, 10.213], [5.98, 10.694, 5.639], [6.643, 6.253, 5.68], [2.479, 2.473, 1.876], [0.782, 4.493, 1.649], [6.863, 7.334, 7.879], [7.246, 0.925, 10.776], [2.315, 4.116, 7.842], [1.024, 1.572, 7.769], [9.251, 4.914, 2.04], [9.251, 6.967, 5.858], [3.921, 0.484, 7.212], [8.181, 9.293, 5.616], [1.183, 10.198, 7.096], [0.15, 5.564, 3.846], [3.162, 1.482, 9.374], [8.129, 4.617, 7.59], [3.034, 9.919, 9.02], [4.254, 5.863, 7.142], [8.334, 3.256, 10.144], [6.872, 3.46, 1.654], [4.557, 10.374, 0.057], [2.056, 7.054, 8.436], [9.89, 0.739, 10.867], [9.078, 9.6, 8.217], [3.494, 9.773, 4.574], [4.938, 7.16, 9.535], [6.521, 10.102, 8.342], [9.243, 6.844, 8.487], [9.78, 0.516, 5.666], [9.077, 8.174, 0.091], [7.182, 0.082, 3.195], [10.707, 8.794, 4.948], [10.904, 7.018, 1.637], [5.333, 6.273, 0.802], [5.639, 8.371, 2.448], [1.849, 0.332, 0.307], [1.459, 3.185, 10.377], [1.419, 0.998, 4.966], [5.832, 1.946, 8.857], [8.652, 1.501, 8.052], [2.539, 4.536, 4.19], [4.539, 8.573, 6.697], [7.418, 6.086, 10.324]], "Si": [[1.157, 4.662, 0.068], [9.07, 1.822, 4.942], [5.769, 5.915, 10.254], [10.71, 5.574, 2.289], [10.619, 8.179, 0.531], [6.341, 0.72, 4.392], [1.681, 5.895, 4.431], [9.163, 8.257, 4.84], [6.314, 4.953, 4.798]]}}, "structure_relaxed_by_dft": {"cubic_cell_side_angstrom": 10.985, "positions_angstrom": {"Al": [[8.005, 6.333, 6.909], [2.792, 1.987, 0.155], [2.128, 7.246, 10.17], [2.844, 10.013, 10.739], [0.446, 0.63, 6.368], [2.524, 5.784, 7.365], [2.334, 0.296, 8.131], [1.086, 3.119, 8.579], [4.329, 10.207, 6.06], [8.252, 3.577, 2.717], [5.095, 7.305, 7.732], [0.213, 0.276, 0.925], [9.124, 3.15, 7.395], [8.712, 1.519, 9.866]], "Hf": [[5.01, 8.369, 0.617], [7.935, 8.373, 9.262], [9.097, 5.07, 9.49], [4.983, 0.16, 9.148], [6.317, 2.774, 10.768], [7.894, 10.709, 6.926]], "La": [[0.926, 2.703, 3.536], [0.124, 8.105, 7.379], [7.32, 6.5, 2.195], [1.36, 9.905, 3.729], [4.506, 7.648, 4.437], [4.577, 3.348, 7.537], [4.415, 3.392, 2.783], [8.102, 10.274, 1.408]], "O": [[10.425, 3.727, 8.429], [2.94, 8.358, 0.353], [4.526, 2.397, 0.474], [10.791, 5.308, 10.451], [5.516, 3.777, 5.515], [10.851, 9.566, 1.362], [8.629, 8.017, 3.319], [9.189, 2.24, 3.374], [7.516, 1.525, 5.362], [6.768, 8.896, 10.887], [1.494, 6.239, 6.021], [2.328, 7.221, 3.741], [5.503, 4.445, 9.693], [9.741, 3.026, 5.774], [5.458, 5.569, 3.539], [0.295, 0.745, 2.566], [5.108, 1.575, 3.902], [2.379, 5.667, 10.87], [7.694, 4.493, 4.075], [0.593, 8.138, 10.223], [5.98, 10.713, 5.66], [6.665, 6.267, 5.678], [2.471, 2.495, 1.873], [0.774, 4.498, 1.65], [6.86, 7.331, 7.892], [7.266, 0.931, 10.789], [2.302, 4.114, 7.836], [1.021, 1.562, 7.79], [9.25, 4.914, 2.037], [9.264, 7.0, 5.864], [3.923, 0.473, 7.226], [8.175, 9.315, 5.596], [1.186, 10.199, 7.113], [0.146, 5.58, 3.846], [3.163, 1.467, 9.389], [8.149, 4.634, 7.588], [3.042, 9.916, 9.038], [4.26, 5.863, 7.15], [8.33, 3.264, 10.132], [6.87, 3.477, 1.648], [4.566, 10.373, 0.061], [2.061, 7.045, 8.448], [9.907, 0.758, 10.872], [9.098, 9.603, 8.192], [3.506, 9.785, 4.58], [4.942, 7.166, 9.549], [6.544, 10.099, 8.365], [9.238, 6.855, 8.482], [9.777, 0.512, 5.683], [9.083, 8.208, 0.065], [7.191, 0.076, 3.21], [10.715, 8.828, 4.927], [10.891, 7.023, 1.623], [5.335, 6.262, 0.808], [5.645, 8.356, 2.45], [1.864, 0.328, 0.334], [1.463, 3.184, 10.382], [1.407, 1.005, 4.988], [5.821, 1.934, 8.874], [8.656, 1.517, 8.055], [2.534, 4.533, 4.189], [4.547, 8.581, 6.708], [7.43, 6.096, 10.342]], "Si": [[1.159, 4.661, 0.071], [9.073, 1.817, 4.943], [5.781, 5.916, 10.264], [10.707, 5.582, 2.287], [10.62, 8.196, 0.525], [6.339, 0.72, 4.4], [1.681, 5.901, 4.428], [9.172, 8.278, 4.832], [6.33, 4.952, 4.815]]}}, "run_times": ["melt and quench on the learned potential PET-MAD-S 1.6 (with VASP's single points, to correct its pressure), 6 runs (97 to 100 atoms): 4,135 to 7,070 s each on 4 vCPUs (AMD EPYC, Intel Xeon).", "r²SCAN+rVV10 relaxation in VASP, 6 runs (97 to 100 atoms): 348 to 3,296 s each on 16 vCPUs (AMD EPYC, Intel Xeon).", "r²SCAN response to a field in VASP, 4 runs (97 to 100 atoms): 1,736 to 2,923 s each on 16 vCPUs (AMD EPYC, Intel Xeon).", "r²SCAN+rVV10 force constants in VASP, 4 runs (97 to 100 atoms): 627 to 1,079 s each on 16 vCPUs (AMD EPYC, Intel Xeon).", "r²SCAN+rVV10 elastic constants in VASP, 6 runs (97 to 100 atoms): 883 to 2,195 s each on 16 vCPUs (AMD EPYC, Intel Xeon).", "HSE06 levels in VASP, 4 runs (97 to 100 atoms): 222 to 340 s each on 16 vCPUs (AMD EPYC, Intel Xeon).", "r²SCAN optical spectrum in VASP, 4 runs (97 to 100 atoms): 501 to 1,101 s each on 16 vCPUs (AMD EPYC, Intel Xeon)."]}